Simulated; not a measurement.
{"formula": "La2MgRhO6", "space_group": "P2_1/c", "property": "surface energy and work function", "of": {"face": "(0 1 0)", "termination": "2 O, with La at 0.99 Å beneath it as cut"}, "method": {"name": "r²SCAN on a slab", "program": "dft", "known_error": "In our r²SCAN tests on four faces of Fe and Ni, work functions were 0.25 to 1.0 eV too low, and Fe's mean surface energy matched measurement; other magnets' are untested."}, "notes": ["The slab was started in the crystal's magnetic order, and no other was tried at the face.", "The surface stress is rough: in our test on one face of a metal, it went from 0.8 to 1.9 N/m with the mesh and the thickness.", "The moments are sizes, for each element's outermost atoms, however deep those lie. Each is within a sphere whose radius is about 0.4 of its atom's shortest bond, so a change in that bond at the face changes the value by that alone.", "The cut breaks 18.3 La–O (2.55 to 3.16 Å), 4.6 Mg–O (2.04 Å) and 4.6 Rh–O (1.99 Å) bonds per nm², for the two new faces together.", "The slab is bare and stoichiometric. A learned potential (PET-OMat) chose its cut and starting positions, from which r²SCAN relaxed it. A reconstruction may have been missed, and no other thickness was tried.", "The remaining notes are on the crystal's structure and ground state.", "r²SCAN can choose the wrong magnetic order, or give one to a crystal that really has none."], "caution": "The crystal's structure or ground state is in some doubt; see the notes after the results.", "values": {"surface_energy_J_per_m2": 1.42, "work_function_eV": 5.14, "tensile_surface_stress_averaged_over_directions_N_per_m": 0.2, "outer_atoms_move_out_from_slab_middle_A": {"O": {"least": -0.33, "greatest": -0.22}}, "moment_within_spheres_of_topmost_atoms_μB": {"Rh": 0.51}, "their_moment_within_spheres_in_the_crystal_μB": {"Rh": 0.51}}, "structure": {"cell": {"a": 5.583, "b": 5.622, "c": 9.594, "beta": 125.21}, "sites": [["La", "4e", 0.2393, 0.0389, 0.7487], ["Mg", "2a", 0, 0, 0], ["Rh", "2d", 0.5, 0, 0.5], ["O", "4e", 0.1672, 0.2113, 0.4549], ["O", "4e", 0.2532, 0.7176, 0.459], ["O", "4e", 0.3319, 0.0162, 0.2538]], "relaxed_in": "r²SCAN", "starting_structure": "a measured one from the Crystallography Open Database", "slab": {"atoms": 40, "thickness_A": 11.2, "surface_cell": {"a": 5.58, "b": 7.84, "gamma": 90.4}}}, "ground_state": {"method": "r²SCAN", "program": "dft", "energy_above_hull_meV_per_atom": 0, "magnetic_order": "ferromagnetic", "kind_of_order_is_decided_in_this_method": false}, "notes_on_the_results": {"notes": ["The remaining notes are on the crystal's structure and ground state.", "The magnetic order is undecided, since the lowest states are too close to rank with confidence.", "The gap depends on the order: in r²SCAN and on the same k-points, another state, with opposed spins and no net moment, has a gap of 0.28 eV.", "Without a U, the gap in r²SCAN of a compound with moments on an open d shell can be several times too narrow.", "The ground state leaves out spin–orbit coupling, which is strong on Rh, and can change or remove the moments, and with them the order and any gap."]}, "run_times": {"this_property": ["The learned potential PET-OMat, first guess at the structure, which DFT may not use (20 atoms): 8 s on 4 vCPUs (Intel Xeon).", "The learned potential PET-OMat, screening and relaxations of candidate slabs, 3 runs (at most 96 atoms): from 83 s (1 face) to 4.5 min (14 faces) on 16 vCPUs, summing to 8.8 min.", "r²SCAN relaxation in a fixed cell, 3 runs (spin-polarised, cell with vacuum): from 5.8 min (40 atoms, 49 k-points, 10 steps) to 8.9 min (80 atoms, 20 k-points, 11 steps) on 16 vCPUs, summing to 23 min.", "r²SCAN single point, 5 runs (spin-polarised): from 52 s (20 atoms, 840 k-points) to 5.5 min (40 atoms, 100 k-points, cell with vacuum) on 16 vCPUs, summing to 14 min.", "r²SCAN single point (40 atoms, 70 k-points, spin-polarised, cell with vacuum): 11 s on one H100 GPU.", "Together these used 12 vCPU-hours and 11 s of an H100.", "These runs were for 3 cuts of its faces together."]}}